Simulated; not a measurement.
{"formula": "Sc8P3NSe3", "space_group": "R-3m", "property": "plasma frequency and Fermi velocity", "method": {"name": "r²SCAN", "program": "The DFT code and BoltzTraP2 26.3.1", "known_error": "In our tests on 28 metals, its plasma frequencies missed the measured ones by 13% in the median and were mostly too high, most of all in the magnets Fe and FeSn, at 1.7 and 2.6 times the measured."}, "notes": ["BoltzTraP2 interpolated the bands from 1469 irreducible k-points. The sums over the Fermi surface are at 300 K, without spin–orbit coupling. The plasma frequency is Drude's, unscreened. All electrons are taken to have one mean free path λ, which isn't calculated. Correlations that make electrons heavier are left out."], "structure": {"cell": {"a": 7.408, "c": 18.677}, "sites": [["Sc", "6c", 0, 0, 0.2412], ["Sc", "18h", 0.1496, 0.8504, 0.5687], ["P", "9d", 0.5, 0, 0.5], ["N", "3b", 0, 0, 0.5], ["Se", "9e", 0.5, 0, 0]], "relaxed_in": "r²SCAN", "starting_structure": "a calculated one from the Alexandria database"}, "values": {"plasma_frequency_eV": 2.66, "rms_fermi_velocity_1e5_m_per_s": 3.08, "resistivity_times_mean_free_path_1e-16_ohm_m2": 23.6, "lowest_plasma_frequency_eV": 2.1, "highest_plasma_frequency_eV": 2.9, "resistivity_times_mean_free_path_along_best_axis_1e-16_ohm_m2": 20.2, "resistivity_times_mean_free_path_along_worst_axis_1e-16_ohm_m2": 35.3}, "ground_state": {"method": "r²SCAN", "program": "dft", "energy_above_hull_meV_per_atom": 114, "magnetic_order": "none"}, "notes_on_the_results": {"notes": ["The plasma frequency is 2.90 eV in the ab plane and 2.10 along c, with a root mean square of 2.66. On their own k-mesh, these sums have 0.56 states per eV and atom at the Fermi level.", "The resistivity times λ is 20.2 × 10⁻¹⁶ Ω m² in the ab plane and 35.3 along c, with a harmonic mean of 23.6."]}, "run_times": {"this_property": ["r²SCAN single point with band energies, 9 runs (15 atoms, 196 k-points): from 17 s (bands at 40 k-points) to 2.0 min (bands at 1,469 k-points) on 16 vCPUs (Intel Xeon), summing to 7.4 min.", "BoltzTraP2, band interpolation and Boltzmann transport, 5 runs (15 atoms, 5 bands): from 2 s (40 irreducible k-points) to 12 s (1,469 irreducible k-points) on 4 vCPUs (AMD EPYC), summing to 22 s.", "Together these used 2.0 vCPU-hours."]}}